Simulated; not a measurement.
{"formula": "MgCuAs", "space_group": "P4/nmm", "property": "point defect", "of": {"defect": "Mg vacancy"}, "method": {"name": "r²SCAN supercell at one k-point, searched from several starting structures in PBEsol, corrected for its size, and set against HSE06's band edges", "program": "VASP 6.6.1, with our DFT code for the band edges and the permittivity, and pydefect 0.10.1 for the correction"}, "notes": ["Charges from +2 to −2 were calculated, in a supercell of 48 atoms whose images lie 10.1 Å apart. There, at one mean-value k-point, away from Γ, VASP relaxed 18 defect structures with PBEsol, and then, with r²SCAN, the best at each charge that the defect held. A relaxation stops, often at its first step in the second functional, once it is predicted to gain under 4 meV more in the first or 8 meV in the second, and that gain is counted. One that runs out of steps may have up to 50 meV left. The size correction (after Kumagai and Oba) uses a static permittivity of 22 to 26 by axis, from our DFT code's perturbation theory with r²SCAN. That functional gives this crystal a direct gap of only 0.12 eV, so the permittivity is a rough one, from a coarse k-mesh that avoids the points of high symmetry.", "Aligned by the mean electrostatic potential, HSE06's valence-band top lies 0.32 eV below r²SCAN's, and its conduction-band bottom 0.18 eV below r²SCAN's, whose gap is 0.10 eV with the supercell's settings. Unless it is said below, a deep level stays put while those edges move, so its depth changes by that edge's shift.", "At a charge of 0 or above, the vacancy's holes can bond the anions around it in many ways. So further starting structures brought those anions together, or moved one towards the empty site. The most promising new structures, if any, were also relaxed in r²SCAN, and count where it finds them clearly lower. A still lower one isn't ruled out.", "The remaining notes are on the crystal's structure and ground state.", "A real form can lie above another if it is made at high pressure or temperature. DFT can also misrank two forms, as r²SCAN puts rutile above anatase, and hcp Co above bcc."], "caution": "Some of these results are doubtful; see the notes after them.", "structure": {"origin_choice": 2, "cell": {"a": 3.961, "c": 6.266}, "sites": [["Mg", "2c", 0.25, 0.25, 0.3209], ["Cu", "2a", 0.75, 0.25, 0], ["As", "2c", 0.25, 0.25, 0.7466]], "relaxed_in": "r²SCAN", "starting_structure": "a calculated one from the Materials Project"}, "values": {"host_band_gap_eV": 0.23, "stable_charges": [0, -1, -2], "transition_levels": [{"charges": "0/-1", "above_valence_band_eV": 0.01, "below_conduction_band_eV": 0.22, "kind": "shallow acceptor"}, {"charges": "-1/-2", "above_valence_band_eV": 0.02, "below_conduction_band_eV": 0.21, "kind": "shallow acceptor"}], "formation_energy_with_fermi_level_at_valence_band_top_eV": {"0": 0.04, "-1": 0.05, "-2": 0.07}, "formation_energy_with_fermi_level_in_mid_gap_eV": -0.16, "growth_for_these_energies": {"favours_the_defect": "most", "chemical_potentials_from_elements_at_0_K_eV": {"Mg": -1.28}, "in_equilibrium_with": ["the phases into which the crystal would decompose, in its place", "solid Mg₃As₂ from the Materials Project", "solid MgAs₄ from the Materials Project"]}}, "ground_state": {"method": "r²SCAN", "program": "our DFT code", "energy_above_hull_meV_per_atom": 22, "magnetic_order": "none"}, "notes_on_the_results": {"notes": ["The level (0/−1) is shallow: no deeper state of its hole was found by a search that began in PBEsol, and a hydrogen-like model with a calculated band mass of 0.26 free-electron masses binds it by under 0.01 eV. The level (−1/−2) is shallow: no deeper state of its hole was found by a search that began in PBEsol, and a hydrogen-like model with a calculated band mass of 0.26 free-electron masses binds it by roughly 0.024 eV.", "At a charge of −2, its 5 nearest As (at first 2.67 to 2.83 Å away) move by under 0.05 Å on average, and its 4 nearest Cu (at first 2.82 Å away) move about 0.1 Å inwards.", "These energies put the crystal 22 meV per atom above its competing phases of other formulas, which is within the functional's error, so it is taken as level with them, which narrows the chemical potentials' range or fixes them.", "With the Fermi level at the valence-band top, the formation energy is 4.37 eV at a charge of +2 and 3.74 eV at +1. By these runs those charges are never stable, and in a larger cell the defect may not keep them.", "With the Fermi level less than 0.19 eV below the conduction-band bottom its energy is below zero, so it would form until it had pushed the Fermi level back.", "The remaining notes are on the crystal's structure and ground state.", "Another structure of this formula, in space group Pnma, lies 7 meV per atom below the crystal.", "In r²SCAN, a gap as narrow as this crystal's is often half the real one, or less."], "on_the_method": {"known_error": "This sort of defect wasn't checked systematically, but donors' levels deeper than 0.1 eV were 0.4 eV from measured ones on average, and anion vacancies' 0.6 eV; formation energies were 0.5 eV off for Schottky and Frenkel pairs, nearly all in halides, and a like calculation of neutral oxygen vacancies was 0.8 eV off."}}, "run_times": {"this_property": ["Our DFT code, r²SCAN single point (6 atoms, 96 k-points): 6 s on 4 vCPUs (AMD EPYC).", "Our DFT code, HSE06 single point with band energies, 2 runs (6 atoms, 245 k-points, bands at 5 k-points): 74 s to 1.7 min each on 16 vCPUs (AMD EPYC).", "Our DFT code, r²SCAN single point with band energies (6 atoms, 216 k-points, bands at 4 k-points): 7 s on 4 vCPUs (AMD EPYC).", "Our DFT code, r²SCAN DFPT permittivity and Born charges with their ground state (6 atoms, 108 k-points): 3.4 min on 4 vCPUs (AMD EPYC).", "Our DFT code, r²SCAN DFPT Γ-point phonons with their ground state (6 atoms, 108 k-points): 4.2 min on 4 vCPUs (AMD EPYC).", "pydefect, finite-size charge corrections, 15 runs: 2 to 3 s each on 4 vCPUs (AMD EPYC), summing to 33 s.", "Its runs, timed or not, include those on the perfect crystal, and any on an element, but not those behind its hull of competing phases."]}}